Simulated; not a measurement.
{"formula": "HoNiGe3", "space_group": "Cmmm", "property": "electron–phonon coupling and superconductivity", "method": {"name": "Harmonic phonons and their coupling to the electrons by linear response in r²SCAN, without spin–orbit coupling, and then the isotropic Eliashberg equations, with an assumed μ* of 0.13, the conventional value (arXiv:cond-mat/9604124), which we take at the phonons' root mean square energy", "program": "our DFT code", "known_error": "In our tests on 39 superconductors it gave 0.3 to 5.5 times the measured transition temperature, and typically 1.3 times, on 20 its λ was typically 1.5 times the value inferred from experiment, and a few metals that hardly superconduct, or don't, got transitions of up to 12 K, but no crystal in those tests has 4f moments."}, "notes": ["The mesh of phonons stands for a supercell 12 Å wide. The electrons' smearing of 0.4 eV, with which the phonons were calculated, can hide a weak charge-density wave. For the sums over the Fermi surface, the phonons and their coupling were interpolated onto a much denser mesh.", "The 4f moments of Ho, which would break the pairs and could remove any transition, are left out.", "Our own script gets the gap at 0 K, which is Δ and not 2Δ, from the isotropic transition by Mitrović's fit, the coherence length from that gap, and the penetration depth from λ and the plasma energy, as means over directions for a crystal without defects.", "The remaining notes are on the crystal's structure and ground state.", "Ho is calculated as trivalent, with its 4f electrons held in the core, so their moment and levels are left out. Its PAW file is pslibrary's, regenerated with an added f projector that was set by agreement with VASP."], "caution": "Some of these results are doubtful; see the notes after them.", "values": {"electron_phonon_coupling_lambda": 0.46, "lambda_by_the_element_that_moves": {"Ho": 0.13, "Ni": 0.06, "Ge": 0.27}, "three_lowest_branches_share_of_lambda_percent": 17, "most_strongly_coupled_share_of_the_zone_that_gives_half_of_lambda_percent": 33, "superconducting_temperature_without_4f_moments_K": 0.58, "superconducting_temperature_at_other_mu_star_without_4f_moments_K": {"0.10": 1.1, "0.16": 0.26}, "superconducting_temperature_anisotropic_without_4f_moments_K": 0.88, "superconducting_temperature_by_mcmillans_formula_without_4f_moments_K": 0.66, "superconducting_temperature_by_allen_and_dynes_formula_without_4f_moments_K": 0.67, "superconducting_gap_without_4f_moments_meV": 0.088, "london_penetration_depth_without_4f_moments_nm": 56, "coherence_length_without_4f_moments_nm": 1200, "sommerfeld_coefficient_with_phonon_enhancement_mJ_per_K2_per_mol_of_formula_units": 4.0, "states_of_both_spins_at_fermi_level_per_eV_per_atom": 0.24, "plasma_energy_eV": 4.2, "root_mean_square_fermi_speed_1e6_m_per_s": 0.71, "coupling_weighted_logarithmic_mean_phonon_energy_meV": 12, "coupling_weighted_root_mean_square_phonon_energy_meV": 15, "lambda_times_mean_square_phonon_energy_meV2": 100, "phonon_energy_below_which_half_of_lambda_lies_meV": 12, "highest_phonon_energy_meV": 40}, "structure": {"cell": {"a": 4.059, "b": 21.426, "c": 4.055}, "sites": [["Ho", "4i", 0, 0.1684, 0], ["Ni", "4j", 0, 0.3894, 0.5], ["Ge", "4i", 0, 0.4427, 0], ["Ge", "4j", 0, 0.0575, 0.5], ["Ge", "4j", 0, 0.2834, 0.5]], "relaxed_in": "r²SCAN", "starting_structure": "a calculated one from the Materials Project"}, "ground_state": {"method": "r²SCAN", "program": "our DFT code", "energy_above_hull_meV_per_atom": 0, "magnetic_order_without_4f_moments": "none"}, "notes_on_the_results": {"notes": ["The anisotropic transition temperature is from equations that let the gap vary over the Fermi surface, and follow the density of states away from the Fermi level. At a quarter of that temperature, the middle 90% of the states at the Fermi level have gaps of 0.042 to 0.173 meV, a spread of 114% of their mean. With a transition under 1 K, that spread is unsure, and isn't among the values.", "With an eighth of the points on the mesh for the Fermi surface, λ comes out 7% lower, and the transition 0.2 K lower. That is usually mostly the coarser mesh's own error, and no error bar. The full mesh's density of states is within 3% of the converged one. The phonons' own mesh wasn't refined. The phonons were calculated directly at none of the wavevectors that would double the primitive cell, so an instability there could be missed."]}, "run_times": {"this_property": ["Our DFT code, r²SCAN single point, 2 runs (10 atoms): 41 s (60 k-points) and 64 s (560 k-points) on 4 vCPUs.", "Our DFT code, r²SCAN relaxation (10 atoms, 243 k-points, 3 steps): 24 s on 4 vCPUs (Intel Xeon 6975P-C).", "Our DFT code, r²SCAN DFPT electron–phonon coupling with its ground state, Boltzmann resistivity and Eliashberg equations (10 atoms, 243 k-points, 9-point q-mesh, 4,608-point fine k- and q-mesh): 2.5 h on 60 vCPUs (Intel Xeon).", "Together these used 153 vCPU-hours."]}}